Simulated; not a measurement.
{"formula": "In2Te5", "space_group": "Cc", "property": "vacancy", "of": {"defect": "In vacancy", "charge": 0}, "method": {"name": "r²SCAN+rVV10 supercell, relaxed in a fixed cell", "program": "dft", "known_error": "In 25 pure metals the vacancy's energy was 0.3 eV from the measured one on average and up to 1.1 eV off, and five vacancies other than O's in compounds with a gap were 0.2 to 1.1 eV too low; no alloy or metallic compound was checked, and of magnetic compounds only two oxides, whose O vacancies were 0.3 and 0.9 eV too high."}, "notes": ["Only the neutral defect was calculated, though in a crystal with a gap a charged one may cost less.", "An element's sites are numbered in the order in which the structure lists them.", "The values leave out spin–orbit coupling.", "The remaining notes are on the crystal's structure and ground state.", "Without spin–orbit coupling, a narrow gap in r²SCAN+rVV10 of a compound of Sb, Te, Hg or Tl can be too wide as well as too narrow."], "values": {"formation_energy_with_its_atom_put_in_its_element_eV": null, "element_as": null, "change_of_net_moment_muB": null}, "structure": {"cell": {"a": 4.333, "b": 16.617, "c": 13.64, "beta": 91.17}, "sites": [["In", "4a", 0, 0.0026, 0], ["In", "4a", 0.0111, 0.3845, 0.1692], ["Te", "4a", 0.0116, 0.0102, 0.7115], ["Te", "4a", 0.024, 0.3065, 0.5897], ["Te", "4a", 0.4674, 0.3408, 0.4366], ["Te", "4a", 0.4879, 0.2701, 0.7404], ["Te", "4a", 0.4957, 0.1026, 0.458]], "relaxed_in": "r²SCAN+rVV10", "starting_structure": "a calculated one from the Materials Project"}, "ground_state": {"method": "r²SCAN+rVV10", "program": "dft", "energy_above_hull_meV_per_atom": 0, "magnetic_order": "none"}, "notes_on_the_results": {"notes": ["Its energy isn't settled. Of the 58 atoms over 5.0 Å away, it moves 1 by more than the 0.5 Å that is allowed. The largest such move is In's 0.98 Å, so the supercell may be too small for it, or the crystal unstable. In a supercell of 70 atoms that repeats every 13.7 Å, the calculation gave 2.41 eV for the vacancy on In1, against fcc In (space group Fm-3m). That is after 0.07 eV was taken off, by an estimate, for electrons or holes that crowd the bands. A lone vacancy's energy in this crystal may be very different, so nothing here counts as a value. A learned potential (PET-OMat) gave DFT its first guess. Eight further starting structures for DFT had a new bond between two of the vacancy's anions. Those gave no clearly lower form."]}, "run_times": {"this_property": ["The learned potential PET-OMat, relaxations of a supercell with a vacancy (69 atoms, 2 defect positions): 97 s on 16 vCPUs (AMD EPYC).", "r²SCAN+rVV10 relaxation in a fixed cell, 35 runs (4 k-points): from 88 s (69 atoms, 8 steps) to 4.1 min (69 atoms, 18 steps) on 16 vCPUs, summing to 91 min.", "r²SCAN+rVV10 single point, 46 runs: from 60 s (69 atoms, 4 k-points, spin-polarised) to 3.1 min (69 atoms, 9 k-points, spin-polarised) on 16 vCPUs (AMD EPYC), summing to 66 min.", "r²SCAN+rVV10 single point, 2 runs (14 atoms): 12 s (20 k-points) and 19 s (45 k-points) on 4 vCPUs (AMD EPYC).", "Together these used 42 vCPU-hours.", "Its runs, timed or not, include those on the perfect crystal, but not any shared ones behind its element's energy."]}}